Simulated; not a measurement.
{"molecule": "TaCl4", "what": "How tantalum tetrachloride ionises, takes up an electron and breaks into ions, in the gas", "formula": "Cl4Ta", "about": "Each species is calculated as one molecule in vacuum, in its lowest form found. Molecules are chosen to fill series, and some have never been made.", "series": ["The ions of MCl4, in the gas", "The ions of TaCl3X, in the gas", "The ions of TaX4, in the gas", "The ions of TaH₄₋ₙClₙ, in the gas", "The ions of TaMe₄₋ₙClₙ, in the gas", "The ions of TaF₄₋ₙClₙ, in the gas", "The ions of TaClₙ, in the gas", "The ions of TaCl₄₋ₙBrₙ, in the gas", "The ions of TaCl₄₋ₙIₙ, in the gas", "The ions of TaCl₄₋ₙ(NH2)ₙ, in the gas", "The ions of TaCl₄₋ₙ(NMe2)ₙ, in the gas", "The ions of TaCl₄₋ₙ(OH)ₙ, in the gas", "The ions of TaCl₄₋ₙ(OMe)ₙ, in the gas", "The ions of TaCl₄₋ₙ(OEt)ₙ, in the gas", "Ions by the loss of Cl from MCl4, in the gas", "Ions by the loss of Cl from TaCl3X, in the gas", "Ions by the loss of X from TaCl3X, in the gas", "Ions by the loss of X from TaX4, in the gas", "Ions by the loss of Cl from TaH₄₋ₙClₙ, in the gas", "Ions by the loss of Cl from TaF₄₋ₙClₙ, in the gas", "Ions by the loss of Cl from TaClₙ, in the gas", "Ions by the loss of Cl from TaCl₄₋ₙBrₙ, in the gas"], "method": {"program": "PySCF 2.15.1, with density fitting. Our own code converges most of its orbitals, by direct minimisation, moves the atoms, and does some of its sums in a faster order.", "structures": "Relaxed in ωB97X-D3(BJ) and def2-TZVP (def2-SVP on C and H past 12 atoms), with core potentials beyond Kr, and with diffuse s and p functions for an anion. Differences of its forces gave the harmonic vibrations. Hirshfeld's charges and spins rest on spherical, spin-restricted Hartree–Fock atoms in their ground configurations, with fractional fillings.", "search": "A neutral's shapes, conformers and spins were searched with the learned potential OrbMol-v2, and then with DFT. Each ion was relaxed in its likely spins, first in def2-SVP, from the neutral's structure, from forms that the potential proposed and, with up to 8 atoms, from stretched and bent ones. It's the lowest form that any start reached, even if its bonds changed. Other isomers weren't searched for, and may lie lower.", "energies": "Differences of single points on those structures, with all electrons and scalar relativity (X2C), in x2c-TZVPPall with diffuse s, p and d functions (on H, x2c-TZVPall with a diffuse s). Each electronic state is the lowest found in ωB97X-D3(BJ), and the other methods start from it. Open shells are unrestricted, and so is a singlet where that was found to lower it. The main method is ωB97M-V, whose VV10 term is added after convergence, and B2GP-PLYP is a double hybrid. Each species has the spin that is lowest in ωB97M-V, unless all three other functionals put another lower. PBE0, and r²SCAN more so, tend to spread a hole or an extra electron too widely, which makes such ions too stable. An anion counts only if it holds its electron, in ωB97M-V and at its own structure, since the energy of one that doesn't depends on the basis.", "CCSD(T)": "On BHandHLYP's determinant of the same state, in x2c-QZVPPall with diffuse s to f functions (on H, x2c-TZVPPall with diffuse s and p). The empty orbitals are cut to the natural ones with fillings over about 10⁻⁴, and MP2 adds the rest. The valence is correlated, with the outer core of groups 1 to 12 and the filled d shell of groups 13 and 14. It isn't extrapolated to a complete basis.", "shared_terms": "Every method's value includes the same spin–orbit shift, from two-component X2C with Boettger's screening, in a split-valence basis, with 30% exact and 70% non-collinear Slater exchange, whose spin part is scaled where a transition metal's spin would otherwise change. In tests that scaling itself lowered a state by up to 0.14 eV (2% of an ionisation energy), and which states had it isn't recorded. The shift can also miss much of a degenerate level's lowering, which matters most in small radicals of heavy metals. Adiabatic values and thresholds are for 0 K, with the same unscaled zero-point energies. Vertical ones have none. An affinity is positive where the anion lies below the neutral.", "neutrals_whose_search_was_refined_in_PBE0-D3(BJ)_in_dft": ["TaCl4", "TaCl3"]}, "checks_against_measurements": ["On 24 measured vertical ionisation energies of transition metals' compounds (d⁰ and d¹⁰ halides and oxides, metallocenes and two carbonyls), ωB97M-V is off by a mean of 0.22 eV (2.3%), which passes the limit of 5% that was set beforehand, as do its trends. It had no case like this one, so this counts as unchecked.", "On 23 measured adiabatic ionisation energies of transition metals' compounds (small oxides, carbonyls, Cp compounds and three monofluorides), ωB97M-V is off by a mean of 0.22 eV (2.9%), which passes the limit of 5% that was set beforehand, as do its trends. It had no case like this one, so this counts as unchecked.", "On 36 measured adiabatic electron affinities of transition metals' compounds (mostly oxides and carbonyls, with only two halides), ωB97M-V is off by a mean of 0.20 eV (9.8%), which passes the limit of 12% that was set beforehand, as do its trends. It had no case like this one, so this counts as unchecked.", "On 14 measured vertical detachment energies (two thirds of them of metal halides' closed-shell anions), ωB97M-V is off by a mean of 0.13 eV (2.7%), but that is too few to judge. It gave no value for 1 more. Its mean signed error is -2.0%, and its largest is 0.22 eV. Its differences between related molecules are 17% off, and 5 of the 5 that are clearly not zero have the right sign. The other methods' mean errors are PBE0-D3(BJ) 11.1% on 14, r²SCAN-D4 15.0% on 14, B2GP-PLYP-D3(BJ) 5.4% on 14, CCSD(T) 1.2% on 14.", "On 16 measured thresholds of dissociative ionisation (of halomethanes, three hydrides and three carbonyls), ωB97M-V is off by a mean of 0.25 eV (2.1%), which passes the limit of 3% that was set beforehand, as do its trends. It had no case like this one, so this counts as unchecked.", "Vertical affinities and the other thresholds have no check of their own."], "check_of_the_search": "120 of these molecules, of up to 25 atoms, were drawn at random and calculated again from other starts, with twice the search. Of 63 main-group ones, 59 kept their ionisation energies and adiabatic affinity within 0.05 eV (about 0.5% of an ionisation energy), and in 1 a value changed by over 0.2 eV or only one search found the ion. Of 57 with a transition metal, 54 kept their ionisation energies and adiabatic affinity within 0.05 eV (about 0.5% of an ionisation energy), and in none a value changed by over 0.2 eV or only one search found the ion.", "check_in_a_second_code": "Psi4 1.11 repeated ωB97M-V's single points for 56 small molecules drawn at random, from its own first guess and with no search for the electronic state. Of 99 adiabatic ionisation energies and affinities, 88 agree within 0.02 eV (about 0.2% of an ionisation energy, or 1% of an affinity), and 9 differ by over 0.1 eV. In 8 of those Psi4's total energies are the higher, as they would be if it stopped in a higher state. The median difference is 0.3 meV. ", "doubts": ["Some of these results are doubtful; see the notes after them."], "ionisation": {"vertical_ionisation_energy": {"eV": {"ωB97M-V": 7.76, "PBE0-D3(BJ)": 7.63, "r²SCAN-D4": 7.49, "B2GP-PLYP-D3(BJ)": 7.47, "CCSD(T)": 7.55}, "agreement": "They agree on its sign, and span 0.29 eV (4% of ωB97M-V's).", "of_which_eV": {"spin–orbit": 0.04}}, "adiabatic_ionisation_energy": {"eV": {"ωB97M-V": 7.26, "PBE0-D3(BJ)": 7.13, "r²SCAN-D4": 7.02, "B2GP-PLYP-D3(BJ)": 7.02, "CCSD(T)": 7.13}, "agreement": "They agree on its sign, and span 0.24 eV (3% of ωB97M-V's).", "of_which_eV": {"zero-point": 0.02, "spin–orbit": 0.02}}, "the_ion's_relaxation_from_the_neutral's_structure_in_ωB97M-V_eV": -0.51, "the_orbital_that_is_emptied_in_ωB97M-V": {"percent_on": {"Ta 5d": 65, "Cl 3p": 26, "beyond the free atoms' filled and partly filled shells": 6}, "rms_radius_Å": 1.7, "without_that_electron_it_is_a": "singlet"}}, "attachment": {"vertical_electron_affinity": {"eV": {"ωB97M-V": 1.6, "PBE0-D3(BJ)": 1.56, "r²SCAN-D4": 1.47, "B2GP-PLYP-D3(BJ)": 1.45, "CCSD(T)": 1.5}, "agreement": "They agree on its sign, and span 0.15 eV (9% of ωB97M-V's).", "of_which_eV": {"spin–orbit": 0.03}}, "adiabatic_electron_affinity": {"eV": {"ωB97M-V": 1.92, "PBE0-D3(BJ)": 1.79, "r²SCAN-D4": 1.7, "B2GP-PLYP-D3(BJ)": 1.74, "CCSD(T)": 1.82}, "agreement": "They agree on its sign, and span 0.22 eV (11% of ωB97M-V's).", "of_which_eV": {"zero-point": 0.03, "spin–orbit": 0.02}}, "anion's_vertical_detachment_energy": {"eV": {"ωB97M-V": 2.37, "PBE0-D3(BJ)": 2.29, "r²SCAN-D4": 2.21, "B2GP-PLYP-D3(BJ)": 2.2, "CCSD(T)": 2.25}, "agreement": "They agree on its sign, and span 0.17 eV (7% of ωB97M-V's).", "of_which_eV": {"spin–orbit": 0.03}}, "the_ion's_relaxation_from_the_neutral's_structure_in_ωB97M-V_eV": -0.29, "the_extra_electron's_orbital_in_the_relaxed_anion_in_ωB97M-V": {"percent_on": {"Ta 5d": 70, "Cl 3p": 22, "beyond the free atoms' filled and partly filled shells": 7}, "rms_radius_Å": 1.7, "without_that_electron_it_is_a": "doublet"}}, "breaking": {"a_threshold_is": "The least energy that an electron has to bring, for two parts at rest in their lowest forms. An ion can appear later than that, since no barrier or rate of breaking is calculated, and attachment happens only at the molecule's resonances, which aren't calculated either. A negative threshold means that the step gives out energy. To break a bond into neutrals or an ion pair, an electron usually has to excite the molecule first, which can take several eV more than the energy given. Only the breaks that are listed were calculated, and another, such as one within a ligand or the loss of H2 or HX, may need less.", "breaks": [{"parts": [{"species": "TaCl3", "name": "tantalum trichloride", "spins": {"TaCl3": "singlet", "TaCl3⁺": "doublet", "TaCl3⁻": "quartet"}, "in_ωB97M-V_eV": {"adiabatic ionisation energy": 7.69, "adiabatic electron affinity": 1.27}}, {"species": "Cl", "name": "chlorine atom", "spins": {"Cl": "doublet", "Cl⁺": "triplet", "Cl⁻": "singlet"}, "in_ωB97M-V_eV": {"adiabatic ionisation energy": 12.99, "adiabatic electron affinity": 3.59}}], "thresholds": [{"bond dissociation energy at 0 K": "TaCl4 → TaCl3 + Cl", "eV": {"ωB97M-V": 4.27, "PBE0-D3(BJ)": 4.41, "r²SCAN-D4": 4.44, "B2GP-PLYP-D3(BJ)": 4.39, "CCSD(T)": 4.26}, "agreement": "They agree on its sign, and span 0.18 eV (4% of ωB97M-V's).", "of_which_eV": {"zero-point": -0.04, "spin–orbit": -0.18}}, {"dissociative ionisation": "e⁻ + TaCl4 → TaCl3⁺ + Cl + 2 e⁻", "eV": {"ωB97M-V": 11.96, "PBE0-D3(BJ)": 11.92, "r²SCAN-D4": 11.92, "B2GP-PLYP-D3(BJ)": 11.89, "CCSD(T)": 11.85}, "agreement": "They agree on its sign, and span 0.11 eV (1% of ωB97M-V's).", "of_which_eV": {"zero-point": -0.03, "spin–orbit": -0.02}, "dissociation_energy_of_TaCl4⁺_into_these_in_ωB97M-V_eV": 4.71}, {"dissociative ionisation": "e⁻ + TaCl4 → TaCl3 + Cl⁺ + 2 e⁻", "eV": {"ωB97M-V": 17.26, "PBE0-D3(BJ)": 17.38, "r²SCAN-D4": 17.47, "B2GP-PLYP-D3(BJ)": 17.28, "CCSD(T)": 17.16}, "agreement": "They agree on its sign, and span 0.31 eV (2% of ωB97M-V's).", "of_which_eV": {"zero-point": -0.04, "spin–orbit": -0.15}, "dissociation_energy_of_TaCl4⁺_into_these_in_ωB97M-V_eV": 10.0}, {"dissociative attachment": "e⁻ + TaCl4 → TaCl3⁻ + Cl", "eV": {"ωB97M-V": 3.0, "PBE0-D3(BJ)": 2.99, "r²SCAN-D4": 3.15, "B2GP-PLYP-D3(BJ)": 3.15, "CCSD(T)": 2.96}, "agreement": "They agree on its sign, and span 0.19 eV (6% of ωB97M-V's).", "of_which_eV": {"zero-point": -0.06, "spin–orbit": -0.01}, "dissociation_energy_of_TaCl4⁻_into_these_in_ωB97M-V_eV": 4.92}, {"dissociative attachment": "e⁻ + TaCl4 → TaCl3 + Cl⁻", "eV": {"ωB97M-V": 0.68, "PBE0-D3(BJ)": 0.89, "r²SCAN-D4": 0.87, "B2GP-PLYP-D3(BJ)": 0.88, "CCSD(T)": 0.74}, "agreement": "They agree on its sign, and span 0.21 eV (31% of ωB97M-V's).", "of_which_eV": {"zero-point": -0.04, "spin–orbit": -0.14}, "dissociation_energy_of_TaCl4⁻_into_these_in_ωB97M-V_eV": 2.61}, {"ion pair": "e⁻ + TaCl4 → TaCl3⁺ + Cl⁻ + e⁻", "eV": {"ωB97M-V": 8.38, "PBE0-D3(BJ)": 8.4, "r²SCAN-D4": 8.35, "B2GP-PLYP-D3(BJ)": 8.38, "CCSD(T)": 8.33}, "agreement": "They agree on its sign, and span 0.07 eV (1% of ωB97M-V's).", "of_which_eV": {"zero-point": -0.03, "spin–orbit": 0.02}}]}], "notes": ["In ωB97M-V the lowest dissociative ionisation here is e⁻ + TaCl4 → TaCl3⁺ + Cl + 2 e⁻, at 11.96 eV. It's the lowest in the other methods too.", "In ωB97M-V the lowest dissociative attachment here is e⁻ + TaCl4 → TaCl3 + Cl⁻, at 0.68 eV. It's the lowest in the other methods too."]}, "structures": [{"species": "TaCl4", "spin": "doublet", "⟨S²⟩_in_ωB97M-V": 0.75, "in_ωB97X-D3(BJ)": {"parts": [{"part": "Ta", "count": 1, "Hirshfeld_charge_e": 0.54, "Hirshfeld_spin": 0.78}, {"part": "Cl", "count": 4, "distances_Å": {"Ta–Cl": 2.276}, "Hirshfeld_charge_e": -0.14, "Hirshfeld_spin": 0.06}], "angles_degrees": {"Cl–Ta–Cl": [103, 123]}, "zero_point_energy_eV": 0.133, "harmonic_wavenumbers_cm⁻¹": "72 92 106 108 122 401 409 416 417", "atoms_Å": "Ta 0.000 0.000 0.000; Cl 0.686 -1.933 -0.987; Cl 1.107 1.971 -0.264; Cl 0.227 -0.437 2.222; Cl -2.019 0.397 -0.971"}}, {"species": "TaCl4⁺", "spin": "singlet", "starts_relaxed": {"by the learned potential": 24, "by DFT": 8}, "in_ωB97X-D3(BJ)": {"parts": [{"part": "Ta", "count": 1, "Hirshfeld_charge_e": 0.76}, {"part": "Cl", "count": 4, "distances_Å": {"Ta–Cl": 2.203}, "Hirshfeld_charge_e": 0.06}], "angles_degrees": {"Cl–Ta–Cl": [109, 110]}, "zero_point_energy_eV": 0.157, "harmonic_wavenumbers_cm⁻¹": "122 123 124 127 128 467 482 482 483", "atoms_Å": "Ta 0.000 0.000 0.000; Cl 0.944 -1.648 -1.116; Cl 1.124 1.862 -0.347; Cl 0.005 -0.472 2.151; Cl -2.076 0.259 -0.688"}}, {"species": "TaCl4⁻", "spin": "triplet", "⟨S²⟩_in_ωB97M-V": 2.01, "spins_relaxed": ["singlet", "triplet"], "electronic_energies_of_other_low_spins_over_this_one_eV": {"singlet": {"ωB97M-V": 0.04, "PBE0-D3(BJ)": 0.15, "r²SCAN-D4": 0.05, "B2GP-PLYP-D3(BJ)": 0.03, "note": "This is a mixture of spins (⟨S²⟩ is 0.22 in ωB97M-V), so the pure singlet's gap may differ much."}}, "starts_relaxed": {"by the learned potential": 40, "by DFT": 17}, "in_ωB97X-D3(BJ)": {"parts": [{"part": "Ta", "count": 1, "Hirshfeld_charge_e": 0.31, "Hirshfeld_spin": 1.58}, {"part": "Cl", "count": 4, "distances_Å": {"Ta–Cl": 2.376}, "Hirshfeld_charge_e": -0.33, "Hirshfeld_spin": 0.11}], "angles_degrees": {"Cl–Ta–Cl": [109, 110]}, "zero_point_energy_eV": 0.101, "harmonic_wavenumbers_cm⁻¹": "19 26 78 80 80 335 338 338 339", "atoms_Å": "Ta 0.000 0.000 0.000; Cl 0.907 -1.865 -1.159; Cl 1.359 1.908 -0.396; Cl -0.049 -0.459 2.329; Cl -2.209 0.417 -0.767"}}], "notes_on_the_results": {"doubts": ["The singlet of TaCl4⁻ lies too close to its triplet to be sure of its spin.", "The methods disagree on the spin of TaCl3: the triplet is lower in PBE0-D3(BJ), by up to 0.03 eV. The relaxed TaCl3 is taken as the singlet in every method.", "In ωB97M-V, TaCl3 is a mixture of spins (⟨S²⟩ is 0.43, against 0.00 for a pure singlet), and no energy is corrected for that.", "The doublet of TaCl3⁻ lies too close to its quartet to be sure of its spin."]}, "run_times": ["ωB97X-D3(BJ) relaxations of a neutral species, with its vibrations, and its single points in four functionals and with spin–orbit coupling, and its ions at that structure, its Hartree–Fock orbitals and its dipole in small fields, in PySCF (5 atoms): 790 s on 8 vCPUs (AMD EPYC).", "CCSD(T) in a quadruple-zeta basis, in PySCF, 12 runs (4 to 5 atoms): 331 to 4,240 s each on 16 vCPUs (AMD EPYC, Intel Xeon).", "search over the ions' shapes, conformers and spins, with the learned potential OrbMol-v2, 2 runs (4 to 5 atoms): 21 to 27 s each on 4 vCPUs (AMD EPYC).", "ωB97X-D3(BJ) relaxations of a cation, with its vibrations, and its single points in four functionals and with spin–orbit coupling, in PySCF (5 atoms): 286 s on 8 vCPUs (AMD EPYC).", "ωB97X-D3(BJ) relaxations of an anion, with its vibrations, and its single points in four functionals and with spin–orbit coupling, in PySCF (5 atoms): 1,325 s on 8 vCPUs (AMD EPYC).", "ωB97X-D3(BJ) relaxations of a neutral species, with its vibrations, and its single points in four functionals and with spin–orbit coupling, and its ions at that structure, its Hartree–Fock orbitals and its dipole in small fields, in PySCF, 2 runs (1 to 4 atoms): 20 to 1,350 s each on 4 vCPUs (AMD EPYC).", "ωB97X-D3(BJ) relaxations of a cation, with its vibrations, and its single points in four functionals and with spin–orbit coupling, in PySCF, 2 runs (1 to 4 atoms): 14 to 685 s each on 4 vCPUs (AMD EPYC, Intel Xeon).", "ωB97X-D3(BJ) relaxations of an anion, with its vibrations, and its single points in four functionals and with spin–orbit coupling, in PySCF, 2 runs (1 to 4 atoms): 13 to 2,117 s each on 4 vCPUs (AMD EPYC, Intel Xeon).", "CCSD(T) in a quadruple-zeta basis, in PySCF, 3 runs (1 atoms): 6 to 10 s each on 4 vCPUs (AMD EPYC)."]}